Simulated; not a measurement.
{"formula": "Mg3Cu8Ag", "space_group": "P3m1", "property": "relaxed structure and formation energy", "method": {"name": "r²SCAN", "program": "dft", "known_error": "On alloys and other crystals with few anions or none in our tests, it missed measured formation enthalpies by 0.05 eV per atom and volumes by 1.5% on average. Its competing phases and elements may have used any of our builds. Put on one zero, their energies agreed within 0.13 meV per atom in nine of ten, but about one magnetic run in fifty ended in another state."}, "notes": ["A learned potential took the relaxation's first steps, and DFT finished it. No distortion of lower symmetry was looked for, except any that an order of spins or orbitals brings, so the crystal may be unstable against one.", "The hull is built from a list of measured and predicted phases of these elements, in the same method. Most of those were relaxed by a learned potential and then loosely by DFT, which in a few left the potential's cell as it was.", "In our tests the cohesive energies of 22 transition metals missed by 0.4 eV per atom on average, and a compound carries its elements' errors in proportion.", "The states at the Fermi level are averaged over about 0.1 eV.", "A label such as Mg1 counts that element's sites, in the structure's order.", "The formation energy is relative to hcp Mg, fcc Cu and fcc Ag.", "Our list of phases has no other structure of this formula, so none was compared."], "values": {"formation_energy_eV_per_atom": -0.089, "energy_above_hull_meV_per_atom": 10, "cohesive_energy_eV_per_atom": 3.35, "band_gap_eV": 0.0, "states_at_fermi_level_per_eV_per_atom": 0.33, "unenhanced_sommerfeld_coefficient_mJ_per_K2_per_mol_of_atoms": 0.77, "density_g_per_cm3": 6.89, "volume_Å3_per_atom": 13.85, "magnetic_order": "none", "dimensions_of_bonding": 3, "is_polar": true, "nearest_neighbours_Å": {"Cu–Cu": 2.42, "Mg–Cu": 2.8, "Cu–Ag": 2.83}, "neighbours": {"Mg1": "12 Cu (3 at 2.80, 3 at 2.87 and 6 at 2.91 Å), 3 Ag at 2.97 Å and 1 Mg at 3.04 Å", "Mg2": "12 Cu (3 at 2.85, 6 at 2.87 and 3 at 2.88 Å) and 4 Mg (3 at 3.03 and 1 at 3.04 Å)", "Mg3": "12 Cu (6 at 2.83, 3 at 2.89 and 3 at 2.91 Å), 1 Ag at 2.94 Å and 3 Mg at 3.03 Å", "Cu1": "6 Cu (3 at 2.44 and 3 at 2.45 Å) and 6 Mg (3 at 2.88 and 3 at 2.89 Å) [icosahedron]", "Cu2": "6 Cu at 2.46 Å, 3 Mg at 2.87 Å and 3 Ag at 2.87 Å [icosahedron]", "Cu3": "6 Cu at 2.42 to 2.49 Å, 1 Ag at 2.83 Å and 5 Mg (2 at 2.87 and 3 at 2.91 Å) [icosahedron]", "Cu4": "6 Cu at 2.43 to 2.48 Å, 4 Mg (1 at 2.80, 2 at 2.83 and 1 at 2.85 Å) and 2 Ag at 2.89 Å [icosahedron]", "Ag": "12 Cu (3 at 2.83, 3 at 2.87 and 6 at 2.89 Å) and 4 Mg (1 at 2.94 and 3 at 2.97 Å)"}, "lowest_mixture_of_other_formulas": [{"formula": "MgCu2", "space_group": "Fd-3m", "share_of_atoms": 0.5, "formation_energy_eV_per_atom": -0.126, "structure_is_from": "the Materials Project"}, {"formula": "Cu", "share_of_atoms": 0.333}, {"formula": "MgAg", "space_group": "Pm-3m", "share_of_atoms": 0.167, "formation_energy_eV_per_atom": -0.211, "structure_is_from": "the Materials Project"}], "energy_above_that_mixture_meV_per_atom": 10}, "structure": {"cell": {"a": 4.911, "c": 7.957}, "sites": [["Mg", "1a", 0, 0, 0], ["Mg", "1a", 0, 0, 0.3826], ["Mg", "1b", "1/3", "2/3", 0.5182], ["Cu", "1c", "2/3", "1/3", 0.4449], ["Cu", "1c", "2/3", "1/3", 0.9465], ["Cu", "3d", 0.4974, 0.5026, 0.1969], ["Cu", "3d", 0.8354, 0.1646, 0.6949], ["Ag", "1b", "1/3", "2/3", 0.8873]], "relaxed_in": "r²SCAN", "before_relaxation": {"source": "a calculated one from the Alexandria database", "space_group": "P3m1", "cell": {"a": 4.978, "c": 8.041}, "sites": [["Mg", "1a", 0, 0, 0], ["Mg", "1a", 0, 0, 0.3845], ["Mg", "1b", "1/3", "2/3", 0.5171], ["Cu", "1c", "2/3", "1/3", 0.4456], ["Cu", "1c", "2/3", "1/3", 0.9464], ["Cu", "3d", 0.4972, 0.5028, 0.198], ["Cu", "3d", 0.8358, 0.1642, 0.6943], ["Ag", "1b", "1/3", "2/3", 0.8894]]}}, "notes_on_the_results": {"notes": ["The relaxed crystal is itself among the listed phases, one from Alexandria.", "No lower state came from starting with parallel spins."]}, "run_times": {"relaxation_and_ground_state": ["The learned potential PET-MAD, first guess at the structure, which DFT may not use (12 atoms): 18 s on 4 vCPUs (Intel Xeon).", "r²SCAN single point, 5 runs (12 atoms): from 35 s (243 k-points, light settings) to 1.8 min (700 k-points) on 4 vCPUs (Intel Xeon), summing to 5.2 min.", "r²SCAN relaxation, 2 runs (12 atoms): 15 s (288 k-points, 5 steps) and 20 s (700 k-points, 4 steps) on 16 vCPUs (Intel Xeon).", "r²SCAN single point with band energies (12 atoms, 320 k-points, bands at 190 k-points): 39 s on 16 vCPUs (Intel Xeon).", "Together these used 42 vCPU-minutes."]}}